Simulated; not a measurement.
{"formula": "Mg2CoV2O8", "space_group": "Cmce", "property": "lattice thermal conductivity", "of": {"temperature_K": 600}, "method": {"name": "the phonons' Boltzmann equation with three-phonon, four-phonon and isotope scattering but none by spins, and wave-like tunnelling between branches, on forces from r²SCAN+U", "program": "The DFT code, phono3py 4.13 and FourPhonon 1.3, with our own scripts for the force constants", "known_error": "In our test of r²SCAN near 300 K on 44 crystals that are bonded in three dimensions, it lay typically 13% above single crystals' measured values and 50% above polycrystals', and one in ten was off by a factor of 2. None of those was a metal or a magnet, or held hydrogen."}, "notes": ["The crystal is taken as perfectly ordered, and any mixing of its elements on one kind of site, as in a solid solution, would usually lower the conductivity, and greatly if their masses differ widely.", "The conductivity is a mean over directions, for the perfect lattice as it is at 0 K, whether or not that survives to this temperature.", "The force constants were fitted to the forces in 54 randomly displaced supercells, with Born charges found by perturbation theory with PBEsol+U, on the crystal as relaxed in that, with a U of 3.32 eV on Co and 2.4 eV on V.", "The forces are those of the ferromagnetic state that was calculated, at 0 K. Heat that the spins carry is left out, and so is their scattering of phonons. That scattering would lower the lattice's part, above all where the spins are disordered. In our test at 300 K, MnF₂, MnO and MnTe, and NiO and Fe₂O₃ with a U, came out at 0.7 to 1.4 times their measured conductivities, but Cr₂O₃ at 3.4 times.", "The strongest bonds set the cubic forces' share, which says little of a loosely held atom.", "The carriers' medians are weighted by the heat that each mode carries, and that of the free path needn't be the product of the other two. These medians follow whichever modes still carry the heat, so more scattering can raise them.", "Branches are counted from the lowest at each wavevector.", "The phonons' mesh has 210 wavevectors, and a listed mode's share of the heat is that of all its equivalent wavevectors together. The modes nearest Γ also stand for the longer waves that the mesh misses, so their shares, and those of the lowest frequencies, depend on the mesh.", "Tunnelling between branches is in the conductivity, and is left out of the shares of the heat and of the medians.", "An element's sites are numbered in the order in which the structure lists them.", "The heat capacity and the diffusivity too are the vibrations' alone.", "Wavevectors q are in the reciprocal axes of the conventional cell.", "The remaining notes are on the crystal's structure and ground state.", "In our tests on oxides, the gap in r²SCAN with a U missed measured ones by 0.5 eV on average, and was about as often too wide as too narrow.", "r²SCAN+U can choose the wrong magnetic order, or give one to a crystal that really has none."], "caution": "The crystal's structure or ground state is in some doubt; see the notes after the results.", "values": {"conductivity_W_per_m_K": 4.1, "conductivity_by_axis_W_per_m_K": {"a": 4.3, "b": 3.7, "c": 4.2}, "isotopically_pure_conductivity_W_per_m_K": 4.1, "conductivity_in_100_nm_grains_W_per_m_K": 3.2, "conductivity_by_axis_within_one_100_nm_grain_W_per_m_K": {"a": 3.6, "b": 2.9, "c": 3.3}, "frequency_below_which_heat_is_carried_in_100_nm_grains_cm-1": {"50%": 89, "90%": 264}, "percent_of_heat_by_the_lowest_three_branches_in_100_nm_grains": 65, "lattice_thermal_diffusivity_mm2_per_s": 1.2, "isochoric_heat_capacity_MJ_per_m3_K": 3.41, "heat_carriers": {"median_free_path_nm": 17, "median_speed_km_per_s": 3.8, "median_lifetime_ps": 5.0, "percent_of_heat_capacity_that_carries_half_the_heat": 0.52}, "frequency_below_which_heat_is_carried_cm-1": {"50%": 80, "90%": 221}, "percent_of_heat_by_frequency_cm-1": {"0 to 50": 20, "50 to 100": 45, "100 to 150": 16, "150 to 200": 6, "200 to 250": 4, "250 to 300": 2, "300 to 350": 2, "over 350": 5}, "percent_of_heat_by_branch": {"1": 23, "2": 30, "3": 19, "4": 5, "5": 3, "6": 1, "7 to 78": 18}, "modes_that_carry_the_most_heat": [{"branch": 2, "at": "q = (0, 1/3, 0)", "equivalent_wavevectors": 2, "frequency_cm-1": 38, "speed_km_per_s": 3.8, "lifetime_ps": 36, "percent_of_heat": 4.7}, {"branch": 1, "at": "q = (0, 0, 1/5)", "equivalent_wavevectors": 2, "frequency_cm-1": 32, "speed_km_per_s": 3.9, "lifetime_ps": 41, "percent_of_heat": 4.3}, {"branch": 2, "at": "q = (1/7, 0, 0)", "equivalent_wavevectors": 2, "frequency_cm-1": 34, "speed_km_per_s": 4.3, "lifetime_ps": 27, "percent_of_heat": 3.4}, {"branch": 2, "at": "q = (1/7, 1/3, 1/5)", "equivalent_wavevectors": 8, "frequency_cm-1": 63, "speed_km_per_s": 3.9, "lifetime_ps": 9.1, "percent_of_heat": 3.4}, {"branch": 1, "at": "q = (1/7, 1/3, 0)", "equivalent_wavevectors": 4, "frequency_cm-1": 50, "speed_km_per_s": 3.9, "lifetime_ps": 16, "percent_of_heat": 3.3}, {"branch": 2, "at": "q = (0, 0, 1/5)", "equivalent_wavevectors": 2, "frequency_cm-1": 35, "speed_km_per_s": 4.2, "lifetime_ps": 25, "percent_of_heat": 3.2}, {"branch": 3, "at": "q = (1/7, 0, 1/5)", "equivalent_wavevectors": 4, "frequency_cm-1": 83, "speed_km_per_s": 7.0, "lifetime_ps": 5.2, "percent_of_heat": 3.1}, {"branch": 3, "at": "q = (0, 1/3, 1/5)", "equivalent_wavevectors": 4, "frequency_cm-1": 89, "speed_km_per_s": 6.1, "lifetime_ps": 5.5, "percent_of_heat": 2.8}], "heat_capacity_weighted_anharmonic_linewidth_percent_of_frequency": 3.7, "cubic_forces_at_classical_thermal_displacements_percent_of_harmonic": 21, "four_phonon_percent_of_heat_carrying_phonons_scattering": 8, "tunnelling_percent_of_conductivity": 19}, "structure": {"cell": {"a": 6.034, "b": 11.435, "c": 8.301}, "sites": [["Mg", "8e", 0.25, 0.1345, 0.25], ["Co", "4a", 0, 0, 0], ["V", "8f", 0, 0.1214, 0.6195], ["O", "8f", 0, 0.0017, 0.247], ["O", "8f", 0, 0.249, 0.7266], ["O", "16g", 0.2288, 0.1177, 0.5004]], "relaxed_in": "r²SCAN+U (U = 2.3 eV on Co and 1 eV on V)", "starting_structure": "a calculated one from the Materials Project"}, "ground_state": {"method": "r²SCAN+U", "program": "dft", "energy_above_hull_meV_per_atom": 0, "magnetic_order": "ferromagnetic", "kind_of_order_is_decided_in_this_method": false}, "notes_on_the_results": {"notes": ["The conductivity would be 7% higher without four-phonon scattering, and unchanged in the relaxation-time approximation.", "Our own correction for the longest sound waves, which phono3py's mesh samples poorly, gives 15% of the conductivity.", "The grains' walls are taken to scatter every phonon. The conductivity in grains includes 0.78 W/(m K) of tunnelling, which was calculated again with the walls' scattering added to the modes' widths. The values by axis within one grain include tunnelling.", "Tunnelling isn't calculated again for the mean values without four-phonon scattering and with one isotope of each element, but is held at 0.78 W/(m K).", "By the fitted force constants, the lowest optical mode at Γ is 129 cm⁻¹, moving the atoms mostly along b, with 85% of its kinetic energy on Co and 11% on O (11% on O3); and the lowest mode of the waves that double the cell, at q = (0, 0, 1/2), is 76 cm⁻¹, moving the atoms mostly along b, with 34% of its kinetic energy on O (16% on O3), 27% on V, 26% on Co and 14% on Mg. A mode can be low because its atoms are heavy, so these shares needn't show which atom is held most loosely.", "A separate calculation of its harmonic spectrum, by frozen waves, found no imaginary mode at its own wavevectors.", "The remaining notes are on the crystal's structure and ground state.", "The magnetic order is undecided, since the lowest states are too close to rank with confidence."]}, "run_times": {"this_property": ["Drawing of randomly displaced supercells: 3 s on 4 vCPUs (AMD EPYC).", "r²SCAN+U single point, 50 runs (spin-polarised): from 68 s (78 atoms, 4 k-points) to 10 min (104 atoms, 4 k-points) on 4 vCPUs, summing to 2.9 h.", "r²SCAN+U single point, 4 runs (spin-polarised): from 4 s (104 atoms, 4 k-points) to 7 s (130 atoms, 2×2×2 k-mesh) on one H100 GPU, summing to 23 s.", "r²SCAN+U single point, 4 runs (spin-polarised): from 43 s (104 atoms, 4 k-points) to 1.9 min (130 atoms, 2×2×2 k-mesh) on 16 vCPUs (AMD EPYC), summing to 4.8 min.", "PBEsol+U single point, 3 runs (26 atoms, spin-polarised): from 21 s to 43 s (both of those: 45 k-points) on 4 vCPUs, summing to 93 s.", "PBEsol+U search for the lowest filling of the orbitals (26 atoms, 12 k-points, spin-polarised, light settings): 68 s on 4 vCPUs (Intel Xeon 6975P-C).", "PBEsol+U relaxation (26 atoms, 45 k-points, spin-polarised, 6 steps): 75 s on 4 vCPUs (Intel Xeon Platinum 8375C).", "PBEsol+U single point with band energies, 2 runs (26 atoms, 144 k-points, spin-polarised): 51 s (bands at 47 k-points) and 63 s (bands at 17 k-points) on 4 vCPUs (Intel Xeon 6975P-C).", "PBEsol+U DFPT permittivity and Born charges with their ground state (26 atoms, 72 k-points, 288-point k-mesh for the field's response in a reduced basis, spin-polarised): 4.4 min on one H100 GPU.", "phono3py and FourPhonon, phonon Boltzmann transport with three-phonon scattering and randomly sampled four-phonon processes, after a fit of force constants to given forces (26 atoms, 210 three-phonon q-points): 3.5 min on 16 vCPUs (AMD EPYC).", "Together these used 14 vCPU-hours and 4.8 min of an H100."]}}